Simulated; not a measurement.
{"formula": "Cu2CoMn3(PO4)6", "space_group": "P1", "property": "relaxed structure and formation energy", "method": {"name": "r²SCAN+U (U = 3 eV on Cu, 2.3 eV on Co and 1.7 eV on Mn)", "program": "dft", "known_error": "On oxides, oxysalts and halides of mono- and divalent Cu in our tests, each left out of the fit of its elements' energies, it missed measured formation enthalpies by 0.02 eV per atom on average. Its competing phases and elements may have used any of our builds. Put on one zero, their energies agreed within 0.13 meV per atom in nine of ten, but about one magnetic run in fifty ended in another state."}, "notes": ["A learned potential took the relaxation's first steps, and DFT finished it. No distortion of lower symmetry was looked for, except any that an order of spins or orbitals brings, so the crystal may be unstable against one.", "The hull is built from a list of measured and predicted phases of these elements, in the same method. Most of those were relaxed by a learned potential and then loosely by DFT, which in a few left the potential's cell as it was.", "The energies of the metals with a U, and of O₂, F₂ and Cl₂, each have a shift that is fitted to measured formation enthalpies.", "A label such as Cu1 counts that element's sites, in the structure's order.", "The formation energy is relative to Cu's fitted energy, Co's fitted energy, Mn's fitted energy, black P (measured enthalpies usually start from red P or else from white P, which lies higher) and O₂'s fitted energy.", "In our tests on ten oxides and oxychlorides of divalent Cu, the gap in r²SCAN with a U missed measured ones by 0.4 eV on average, and was from 1.0 too narrow to 0.4 too wide.", "r²SCAN+U can choose the wrong magnetic order, or give one to a crystal that really has none.", "Where Cu is beyond divalent, the gap and the moments can be false: r²SCAN with a U gave both to LaCuO₃, whose films are paramagnetic metals (Wang et al., arXiv:2504.07369, 2025).", "With a U, an order of the d orbitals can distort a crystal far more than it really does."], "caution": "Some of these results are doubtful; see the notes after them.", "values": {"formation_energy_eV_per_atom": -2.027, "energy_above_hull_meV_per_atom": 55, "band_gap_eV": 0.56, "gap_is_direct": false, "least_direct_gap_eV": 0.99, "density_g_per_cm3": 3.65, "volume_Å3_per_atom": 11.65, "magnetic_order": "ferrimagnetic", "kind_of_order_is_decided_in_this_method": false, "net_moment_μB_per_formula_unit": 2.0, "dimensions_of_bonding": 3, "is_polar": true, "nearest_neighbours_Å": {"P–O": 1.49, "Mn–O": 1.83, "Co–O": 1.86, "Cu–O": 1.97}, "neighbours": {"Cu1": "6 O at 2.02 to 2.36 Å", "Cu2": "6 O at 1.97 to 2.32 Å", "Co": "6 O at 1.86 to 2.18 Å [CoO₆ octahedron, uneven bonds, angles 74 to 103°]", "Mn1 and Mn3": "6 O at 1.83 to 1.97 Å [MnO₆ octahedron, angles 77 to 99°]", "Mn2": "6 O (5 at 1.86 to 2.02 and 1 at 2.27 Å) [MnO₆ octahedron, uneven bonds, angles 73 to 103°]", "P1, P2, P3, P4, P5 and P6": "4 O at 1.49 to 1.59 Å", "O1, O5, O9, O12, O16, O17, O20, O21 and O24": "1 P at 1.49 to 1.53 Å and 1 Mn at 1.83 to 2.02 Å (P–O–Mn 147 to 157°)", "O2, O6, O10, O19 and O23": "1 P at 1.54 to 1.59 Å, 1 Mn at 1.94 to 2.00 Å and 1 Cu at 2.02 to 2.10 Å", "O3, O14 and O22": "1 P at 1.54 to 1.55 Å, 1 Mn at 1.87 to 1.89 Å (P–O–Mn 133 to 136°) and 1 Cu at 2.32 to 2.36 Å", "O4, O8 and O13": "1 P at 1.50 to 1.51 Å and 1 Co at 1.86 to 1.97 Å (P–O–Co 148 to 151°)", "O7 and O15": "1 P at 1.53 to 1.54 Å, 1 Cu at 2.00 to 2.06 Å and 1 Co at 2.04 to 2.18 Å", "O11": "1 P at 1.53 Å, 1 Co at 1.92 Å (P–O–Co 132°) and 1 Cu at 2.24 Å", "O18": "1 P at 1.53 Å, 1 Cu at 1.97 Å (P–O–Cu 146°) and 1 Mn at 2.27 Å"}, "shortest_distances_of_other_pairs_Å": {"Cu–Mn": 2.89, "Cu–Co": 2.89}, "lowest_mixture_of_other_formulas": [{"formula": "MnPO4", "space_group": "P2_1/c", "share_of_atoms": 0.5, "formation_energy_eV_per_atom": -2.34, "structure_is_by_analogy": true}, {"formula": "Cu2P2O7", "space_group": "C2/c", "share_of_atoms": 0.306, "formation_energy_eV_per_atom": -1.918, "structure_is_from": "the Materials Project"}, {"formula": "Co2P2O7", "space_group": "P2_1/c", "share_of_atoms": 0.153, "formation_energy_eV_per_atom": -2.133, "structure_is_from": "the Materials Project"}, {"formula": "O2", "share_of_atoms": 0.042}], "energy_above_that_mixture_meV_per_atom": 55}, "structure": {"cell": {"a": 8.164, "b": 8.291, "c": 8.434, "alpha": 117.81, "beta": 92, "gamma": 118.4}, "sites": [["Cu", "1a", 0, 0, 0], ["Cu", "1a", 0.4989, 0.0048, 0.5037], ["Co", "1a", 0.3565, 0.2879, 0.6469], ["Mn", "1a", 0.139, 0.7145, 0.8549], ["Mn", "1a", 0.6363, 0.711, 0.3505], ["Mn", "1a", 0.8599, 0.2856, 0.145], ["P", "1a", 0.0421, 0.7866, 0.2473], ["P", "1a", 0.2526, 0.516, 0.4676], ["P", "1a", 0.4462, 0.207, 0.9604], ["P", "1a", 0.5494, 0.7888, 0.0354], ["P", "1a", 0.7465, 0.4832, 0.5297], ["P", "1a", 0.9543, 0.2159, 0.7551], ["O", "1a", 0.0092, 0.4473, 0.8269], ["O", "1a", 0.0513, 0.8161, 0.0751], ["O", "1a", 0.0871, 0.334, 0.2718], ["O", "1a", 0.1058, 0.174, 0.6854], ["O", "1a", 0.1902, 0.6352, 0.6264], ["O", "1a", 0.2407, 0.0142, 0.9348], ["O", "1a", 0.244, 0.9587, 0.4047], ["O", "1a", 0.3185, 0.39, 0.5032], ["O", "1a", 0.3868, 0.8199, 0.9944], ["O", "1a", 0.412, 0.6962, 0.4466], ["O", "1a", 0.4333, 0.1731, 0.7647], ["O", "1a", 0.4626, 0.4093, 0.1106], ["O", "1a", 0.5243, 0.5808, 0.8825], ["O", "1a", 0.5602, 0.8205, 0.2311], ["O", "1a", 0.5866, 0.3062, 0.552], ["O", "1a", 0.6154, 0.1861, 0.006], ["O", "1a", 0.6845, 0.61, 0.4911], ["O", "1a", 0.7511, 0.0534, 0.602], ["O", "1a", 0.7557, 0.9801, 0.0612], ["O", "1a", 0.8083, 0.3603, 0.3716], ["O", "1a", 0.8843, 0.8207, 0.309], ["O", "1a", 0.9118, 0.6642, 0.726], ["O", "1a", 0.9465, 0.1837, 0.9258], ["O", "1a", 0.9968, 0.5605, 0.1849]], "relaxed_in": "r²SCAN+U (U = 3 eV on Cu, 2.3 eV on Co and 1.7 eV on Mn)", "before_relaxation": {"source": "a calculated one from the Alexandria database", "space_group": "R3", "cell": {"a": 8.524, "c": 20.751}, "sites": [["Cu", "3a", 0, 0, 0], ["Cu", "3a", 0, 0, 0.4974], ["Co", "3a", 0, 0, 0.1407], ["Mn", "3a", 0, 0, 0.3555], ["Mn", "3a", 0, 0, 0.6392], ["Mn", "3a", 0, 0, 0.8556], ["P", "9b", 0.0003, 0.2897, 0.7467], ["P", "9b", 0.0425, 0.6676, 0.9143], ["O", "9b", 0.0019, 0.8032, 0.1855], ["O", "9b", 0.0026, 0.1925, 0.6848], ["O", "9b", 0.0191, 0.8382, 0.9206], ["O", "9b", 0.0299, 0.1867, 0.4193], ["O", "9b", 0.1401, 0.472, 0.4759], ["O", "9b", 0.1412, 0.6724, 0.9766], ["O", "9b", 0.1667, 0.4824, 0.7412], ["O", "9b", 0.1725, 0.6879, 0.2429]]}}, "notes_on_the_results": {"notes": ["The crystal's relaxation began in space group R3 with 36 atoms in the primitive cell, and didn't keep that symmetry.", "Through its 6 O, Cu1 shares faces with 2 Mn, and corners with 6 P. Through its 6 O, Cu2 shares faces with 1 Co and 1 Mn, and corners with 6 P. Through its 6 O, Co shares a face with 1 Cu, and corners with 6 P. Through its 6 O, each Mn shares a face with 1 Cu, and corners with 6 P. Through its 4 O, each P shares corners with 2 Cu, 1 Co and 3 Mn.", "No other structure of this formula was found to lie lower.", "Occupations of the d shells' natural orbitals, out of 1 for each spin, with U = 2.3 eV on Co and 3 eV on Cu and 1.7 eV on Mn: Cu2, majority 1.00 × 2, 0.99 × 3 and minority 1.00 × 3, 0.99, 0.24; Cu1, majority 1.00 × 3, 0.99 × 2 and minority 1.00 × 3, 0.99, 0.26; Co, majority 1.00 × 3, 0.99 × 2 and minority 1.00, 0.30, 0.23, 0.16, 0.14; Mn1, majority 0.99 × 3, 0.47, 0.45 and minority 0.30, 0.28, 0.16, 0.14, 0.11. Other sites are left out.", "The electrons with a U may settle in several states, and this is the lowest that a search found in this cell. The orbitals with a U have less symmetry than the starting structure, and the atoms were free to follow.", "The band gap runs from the top of the valence bands at the zone-boundary point k = (0.5, −0.5, 0) in the majority spin to the bottom of the conduction bands at the zone-boundary point k = (0.5, −0.5, 0) in the other. The least direct gap within one spin lies at a point near k = (0, 0.36, 0.01). Here k is in the reciprocal axes of the conventional cell."]}, "run_times": {"relaxation_and_ground_state": ["The learned potential PET-OMat, first guess at the structure, which DFT may not use (36 atoms): 14 s on 4 vCPUs (AMD EPYC).", "r²SCAN+U single point, 94 runs (spin-polarised): from 49 s (36 atoms, 3×3×3 k-mesh) to 14 min (72 atoms, 24 k-points, light settings) on 16 vCPUs (AMD EPYC), summing to 7.2 h.", "r²SCAN+U single point (72 atoms, 32 k-points, spin-polarised, light settings): 6.2 min on 32 vCPUs (AMD EPYC).", "r²SCAN+U search for the lowest filling of the orbitals, 3 runs (36 atoms, spin-polarised, light settings): from 2.0 min (8 k-points) to 23 min (9 k-points) on 4 vCPUs (AMD EPYC), summing to 32 min.", "r²SCAN+U single point, 11 runs (spin-polarised): from 18 s (36 atoms, 3×3×3 k-mesh) to 5.4 min (36 atoms, 144 k-points) on 16 vCPUs (AMD EPYC), summing to 17 min.", "r²SCAN+U relaxation, 7 runs (spin-polarised): from 78 s (72 atoms, 24 k-points, 2 steps) to 15 min (36 atoms, 98 k-points, 25 steps) on 16 vCPUs (AMD EPYC), summing to 47 min.", "r²SCAN+U single point, with its SCF unconverged (72 atoms, 32 k-points, spin-polarised, light settings): 10 min on 16 vCPUs (AMD EPYC).", "r²SCAN+U single point with band energies, 3 runs (36 atoms, 5×5×5 k-mesh, spin-polarised): from 2.3 min (bands at 39 k-points) to 4.0 min (bands at 230 k-points) on 16 vCPUs (AMD EPYC), summing to 9.5 min.", "Together these used 143 vCPU-hours."]}}